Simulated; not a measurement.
{"step": "Rh(hfac)* → Rh(CF3C(O)CC(CF3)O)* + H*", "abbreviations": {"hfac": "hexafluoroacetylacetonate, C5HO2F6"}, "face": "Rh(111)", "about": "Part of a network of reactions for the thermal atomic layer deposition of Rh on itself. The slab was cut from the crystal at rev-vdW-DF2's lattice (a = 3.811 Å), and is 6.6 Å thick, with its lowest 50% of atoms held. In rev-vdW-DF2's tests of this slab with Cl, CO and an adatom, a finer k-mesh than the energies' moved an energy of adsorption by up to 0.01 eV (0.6%), a wider cell (where the site was the same) by 0.04 eV (2.1%), and more held layers by 0.06 eV (3.0%), where the percentages are of those energies' mean size. The clean slab has no moment in rev-vdW-DF2, but r²SCAN+rVV10 has a magnetic state that is 3 meV an atom lower, which isn't used.", "method": "Plane-wave PAW DFT in our DFT code. rev-vdW-DF2 made the structures and vibrations, from starts that learned potentials proposed, and r²SCAN+rVV10, optB88-vdW and RPBE are single points on those structures. optB88-vdW is close kin to rev-vdW-DF2, so their agreement shows little, and RPBE has no dispersion, so it binds large fragments too weakly. A star marks what is adsorbed. Each fragment is alone in its cell on a clean face, where a film that grows is crowded and rough. Energies are electronic, with no zero-point energy unless they say so. The slab is Rh100, with its lowest 50 atoms held, in a cell of 1.57 nm² by 25 Å, with a dipole correction. Its k-mesh is 2×2 shifted for structures and 3×3 for energies, which are extrapolated from a Gaussian smearing of 0.2 eV. Each energy had a search for lower electronic states. rev-vdW-DF2's also tested for a magnet, and the other methods have spin only where it found one. Wavenumbers are with the slab held still, so by the reduced mass the stretch of a bond to one of its atoms is too low, by up to about half where that atom is much the lighter. Reactants and products are each at their lowest found, and apart, from runs that aren't among those timed here. Atoms count as bonded within 1.22 times the sum of their covalent radii plus 0.1 Å, and hollows of different stacking aren't told apart.", "search": "The learned potential PET-MAD began 18 scans and 40 guesses with the bonds half made, and refined the lowest, which it also tried at 24 other places. Another learned potential climbed from 32 copies of the lowest tops. DFT tried 4 of the lowest paths, and a lower one may exist. Moves between sites and conformers are taken to be faster than the step. One calculator jumped between all these structures, which is the likely cause of any warning on its trajectory's energy.", "known_errors": ["Against 15 barriers of small molecules on Ru, Rh, Ir and NiAl, derived from measurements (three are those of functionals that match molecular beams, one of them RPBE), the mean absolute error was 0.41 eV (46% of the mean size) in rev-vdW-DF2, 0.50 (55%) in r²SCAN+rVV10, 0.35 (39%) in optB88-vdW and 0.16 (18%) in RPBE. On average rev-vdW-DF2 put the 7 from the gas 0.56 eV (77%) too low, the 5 splittings on the surface 0.29 eV (31%) too low and the 3 recombinations 0.28 eV (22%) too high. In rev-vdW-DF2, 29 differences between them of over 0.2 eV (0.87 on average) were 58% off, and 86% had the right sign. So rev-vdW-DF2 missed our pass mark (0.2 eV and 25%, with differences under 50% off and 85% right in sign). RPBE met it. Trends between faces are barely tested. No measured case had a halogen, a precursor or a large ligand, or was on Mo or a silicide.", "In all 26 whole reactions that were checked against tabulated enthalpies (of metal halides, carbonyls and RuO₄), all four methods put the way from the gaseous precursor to the film too far uphill, by a mean 1.6 to 1.9 eV a molecule (47% to 57% of the mean size). Their spread doesn't show this error, and how it's shared among the steps is unknown.", "A random 162 steps were searched again on PET-MAD alone, about three times as hard and from another seed. In rev-vdW-DF2 its top was over 0.1 eV lower (about 14% of a typical barrier) in 24, and that much higher in 11. Only 10 of the lower ones were converged saddles that lead to the products, and those were at most 0.5 eV lower.", "As a test of the program alone, VASP made r²SCAN+rVV10 single points on the same structures for 1099 steps of smaller fragments without spin. Its barriers differed from our DFT code's by a mean 0.004 eV (0.6% of their mean size), and by at most 0.03."], "outcome": "The top is a saddle that was converged on DFT's forces, with a negative curvature along its mode. DFT relaxations from its two sides gave the structures before and after it. Those could stop at 0.05 eV/Å, so either may be a shelf and no true minimum.", "top_above_the_reactants_eV": {"rev-vdW-DF2": 1.01, "r²SCAN+rVV10": 1.07, "optB88-vdW": 1.14, "RPBE": 1.04, "range": "0.13 eV, 12% of their mean size (0.13 eV without RPBE)"}, "reaction_energy_eV": {"rev-vdW-DF2": -0.08, "r²SCAN+rVV10": -0.19, "optB88-vdW": 0.07, "RPBE": 0.07, "range": "0.26 eV, 254% of their mean size (0.26 eV without RPBE)", "signs": "differ"}, "rates": {"about": "By transition-state theory, at kT/h over the highest in free energy of the top and the two sides, with no tunnelling, diffusion or count of equivalent paths. Where two fragments meet, a constant is per site, and is to be multiplied by both coverages. The adsorbate's atoms vibrate harmonically on a rigid slab, with imaginary modes and those under 50 cm⁻¹ raised to that, which understates the entropy of what is loosely bound.", "°C": [200, 300, 400], "forward": {"rev-vdW-DF2_zero_point_change_to_the_top_eV": -0.17, "rev-vdW-DF2_prefactor_over_the_top_at_300_°C_per_s": "6.9e+12", "log10_rate_constant_per_s": {"rev-vdW-DF2": [3.8, 5.5, 6.6], "r²SCAN+rVV10": [3.2, 4.9, 6.2], "optB88-vdW": [2.5, 4.3, 5.7], "RPBE": [3.5, 5.2, 6.4], "range": [1.3, 1.2, 0.9], "range_without_RPBE": [1.3, 1.2, 0.9]}}, "backward": {"rev-vdW-DF2_zero_point_change_to_the_top_eV": -0.02, "rev-vdW-DF2_prefactor_over_the_top_at_300_°C_per_s": "2.2e+13", "log10_rate_constant_per_s": {"rev-vdW-DF2": [1.9, 4.0, 5.4], "r²SCAN+rVV10": [0.1, 2.4, 4.1], "optB88-vdW": [2.1, 4.1, 5.6], "RPBE": [3.1, 5.0, 6.3], "range": [3.0, 2.6, 2.2], "range_without_RPBE": [2.0, 1.7, 1.5]}}}, "in_rev-vdW-DF2": {"apart": {"Rh(hfac)*": "Rh to 3 Rh; O to 2 Rh; C to 1 Rh (×2)", "Rh(CF3C(O)CC(CF3)O)*": "Rh to 4 Rh; C to 1 Rh (×2); C to 3 Rh; O to 1 Rh", "H*": "H to 3 Rh"}, "along_the_path": {"before": {"eV_against_the_top_on_the_structures_mesh": -0.85, "parting_C4–H5_Å": 1.1, "bonded": "Rh to 3 Rh; O to 1 Rh; C to 1 Rh (×3)"}, "top": {"eV_against_the_top_on_the_structures_mesh": 0.0, "parting_C4–H5_Å": 1.6, "bonded": "Rh to 3 Rh; O to 1 Rh; C to 1 Rh; C to 2 Rh; H to 1 Rh"}, "after": {"eV_against_the_top_on_the_structures_mesh": -0.69, "parting_C4–H5_Å": 2.97, "bonded": "Rh to 3 Rh; O to 1 Rh; C to 1 Rh; C to 2 Rh; H to 3 Rh"}}, "at_the_top": {"bonds_to_the_slab_Å": {"Rh1–Rh(s)": [2.43, 2.46, 2.6], "O2–Rh(s)": [2.08], "C3–Rh(s)": [2.08], "C4–Rh(s)": [2.1, 2.12], "H5–Rh(s)": [1.61]}, "own_bonds_Å": {"O2–C3": 1.34, "C3–C4": 1.57, "C4–C6": 1.47, "Rh1–O7": 2.04, "C6–O7": 1.26, "C6–C8": 1.55, "C8–F9": 1.36, "C8–F10": 1.35, "C8–F11": 1.34, "C3–C12": 1.54, "C12–F13": 1.36, "C12–F14": 1.36, "C12–F15": 1.35}, "bader_charge_e": -0.66, "bader_charges_e": {"Rh1": 0.3, "O2": -0.96, "C3": 0.58, "C4": -0.2, "C6": 0.84, "O7": -1.03, "C8": 1.78, "F9": -0.63, "F10": -0.62, "F11": -0.61, "C12": 1.74, "F13": -0.64, "F14": -0.61, "F15": -0.63}, "work_function_eV": {"clean": 5.42, "with_it": 5.62}, "d_band_centre_of_the_bonded_atoms_when_clean_eV": -1.77, "largest_move_of_a_slab_atom_Å": 0.19, "wavenumbers_cm-1": "859i 34 36 54 62 66 77 89 97 122 145 163 194 212 221 229 242 292 351 380 441 471 478 502 521 542 560 575 620 668 678 718 736 805 889 1039 1046 1066 1080 1109 1141 1174 1218 1431 1907", "structure_Å": "Rh1 0.00 0.00 1.92; O2 -1.07 -2.93 2.03; C3 -2.40 -2.76 1.96; C4 -2.90 -1.29 1.71; H5 -4.50 -1.45 1.70; C6 -2.72 -0.36 2.83; O7 -1.59 0.06 3.19; C8 -3.89 0.15 3.72; F9 -4.36 1.32 3.21; F10 -4.91 -0.72 3.77; F11 -3.46 0.39 4.97; C12 -3.09 -3.51 3.11; F13 -4.44 -3.49 3.03; F14 -2.76 -2.94 4.30; F15 -2.70 -4.80 3.16; Rh(s) -1.65 -0.83 0.08; Rh(s) 1.14 -0.95 0.00; Rh(s) -0.30 1.53 0.01; Rh(s) -0.33 -3.26 0.11; Rh(s) -2.99 -3.30 0.04; Rh(s) -4.33 -0.94 0.18"}}, "notes": ["Whatever has over nine atoms other than H is in a wider cell than the rest. Each energy is taken against its own cell's clean slab."], "run_times": ["a search for a fragment's poses with the learned potential PET-MAD (115 atoms): 892 s on 16 vCPUs (AMD EPYC).", "a search for a step's saddles with the learned potential PET-MAD (115 atoms): 1,587 s on 16 vCPUs (AMD EPYC).", "rev-vdW-DF2 search for a saddle and its ends in our DFT code, with the learned potential PET-MAD choosing the steps, 2 runs (115 atoms): 1,824 to 2,206 s each on 16 vCPUs (AMD EPYC, Intel Xeon).", "rev-vdW-DF2 relaxation of a slab in our DFT code (100 atoms): 59 s on 16 vCPUs (AMD EPYC).", "rev-vdW-DF2 single point on a slab in our DFT code, with a search for lower electronic states, 3 runs (100 to 115 atoms): 37 to 2,532 s each on 16 vCPUs (AMD EPYC, Intel Xeon).", "r²SCAN+rVV10 single point on a slab in our DFT code, with a search for lower electronic states, 2 runs (100 to 115 atoms): 352 to 897 s each on 16 vCPUs (AMD EPYC, Intel Xeon).", "optB88-vdW single point on a slab in our DFT code, with a search for lower electronic states, 2 runs (100 to 115 atoms): 75 to 124 s each on 16 vCPUs (AMD EPYC).", "RPBE single point on a slab in our DFT code, with a search for lower electronic states, 2 runs (100 to 115 atoms): 57 to 322 s each on 16 vCPUs (AMD EPYC, Intel Xeon).", "searches for saddles and their ends with a learned potential, and not DFT (115 atoms): 27 s on one shared H100.", "rev-vdW-DF2 force constants of an adsorbate by finite differences in our DFT code, 3 runs (115 atoms): 1,679 to 3,945 s each on 16 vCPUs (AMD EPYC, Intel Xeon)."]}